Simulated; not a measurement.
{"formula": "GdY3Ag4", "space_group": "P4/mmm", "property": "Mössbauer parameters", "of": {"nucleus": "155Gd"}, "method": {"name": "r²SCAN", "program": "dft", "known_error": "In our tests its isomer shifts missed 17 measured ones by 0.02 mm/s on average, of a range of 0.7."}, "notes": ["The parameters are for atoms at rest. Velocities are for the γ ray of 86.5 keV. The coupling is eQVzz, for the ground level's tabulated quadrupole moment Q of +1270 mb (Stone, IAEA, INDC(NDS)-0833, 2021).", "The isomer shift is against a source in SmPd₃, from the density at the nucleus by a straight line that is fitted to the measured shifts of 17 sites. Thirteen of those sites are in closely related silicides, and none is in an oxide. In our tests on three metals, Vzz was 0.4 to 1.6 times the measured one.", "Spin–orbit coupling is left out, which can move the gradients at and beside Gd. In our tests it moved some heavy elements' by next to nothing, and Bi's in Bi₂Se₃ by over half.", "The gradients are those of the magnetic state, whose order, uneven filling of the orbitals or slight distortion can give a site a gradient or an asymmetry that the structure's symmetry forbids.", "The remaining notes are on the crystal's structure and ground state.", "r²SCAN can choose the wrong magnetic order in a metal."], "caution": "Some of these results are doubtful; see the notes after them.", "values": {"sites": {"Gd": {"isomer_shift_mm_per_s": 0.16, "quadrupole_coupling_mm_per_s": -1.16, "Vzz_1e21_V_per_m2": -2.64, "asymmetry": 0, "Vzz_axis": "along c"}}}, "structure": {"cell": {"a": 3.638, "c": 14.496}, "sites": [["Gd", "1a", 0, 0, 0], ["Y", "1b", 0, 0, 0.5], ["Y", "2g", 0, 0, 0.2508], ["Ag", "2h", 0.5, 0.5, 0.1275], ["Ag", "2h", 0.5, 0.5, 0.3754]], "relaxed_in": "r²SCAN", "starting_structure": "a guess, made by putting other elements into another crystal's structure, and relaxing or resizing it with learned potentials"}, "ground_state": {"method": "r²SCAN", "program": "dft", "energy_above_hull_meV_per_atom": 1, "magnetic_order": "antiferromagnetic"}, "notes_on_the_results": {"notes": ["At Gd, a coarser mesh of k-points changes the quadrupole coupling by 0.07 mm/s.", "No hyperfine field is given, since in our tests at Eu and Gd its contact part was 3 to 8 times the whole measured field."]}, "run_times": {"this_property": ["r²SCAN single point with electric field gradients, 2 runs (16 atoms, spin-polarised): 16 s (256 k-points) and 67 s (675 k-points) on 16 vCPUs."]}}